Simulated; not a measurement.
{"formula": "Pd14PtAl", "space_group": "Amm2", "property": "magnetocrystalline anisotropy and orbital moments", "method": {"name": "r²SCAN with spin–orbit coupling, in the projected form, by second variation, summed by tetrahedra, without the spins' canting", "program": "dft", "known_error": "On 20 ferromagnetic metals in our tests, given their measured structures and orders, it had the measured easy direction for 16 and the anisotropy constant within a factor of two for 10, but another order can reverse its sign. r²SCAN has no unique form for spins that can tilt. On 60 random magnets with small cells, in the DFT code but with smearing, older PAW data and coarser k-meshes, the spin–orbit part in its multicollinear form, which we trust less, differed from the projected form's by a median of 21%, and had the other sign for 6."}, "notes": ["The anisotropy field is 2K/M, the magnetic hardness is √(K/μ₀M²), and the bound on the energy product is for a coercivity as large as that field.", "The anisotropy is for 0 K, and includes the dipolar energy. We haven't tested the orbital moments against measurements.", "An element's sites are numbered as they come in the structure."], "caution": "Some of these results are doubtful; see the notes after them.", "structure": {"cell": {"a": 9.042, "b": 5.513, "c": 9.549}, "sites": [["Pd", "2a", 0, 0, 0], ["Pd", "2a", 0, 0, 0.5002], ["Pd", "4c", 0.2486, 0, 0.1677], ["Pd", "4c", 0.2537, 0, 0.6693], ["Pd", "4d", 0, 0.2493, 0.7507], ["Pd", "4e", 0.5, 0.2485, 0.0859], ["Pd", "8f", 0.2552, 0.2473, 0.9166], ["Pt", "2b", 0.5, 0, 0.3334], ["Al", "2b", 0.5, 0, 0.8333]], "relaxed_in": "r²SCAN", "starting_structure": "a calculated one from the Alexandria database"}, "values": {"anisotropy_constant_MJ_per_m3": 0.17, "anisotropy_energy_meV_per_magnetic_atom": 0.017, "easy_axis": "a", "hard_axis": "b", "direction_is_clear_of_the_k_point_error": true, "anisotropy_field_T": 2.0, "magnetic_hardness_parameter": 2.19, "bound_on_the_energy_product_kJ_per_m3": 9, "spin_magnetisation_T": 0.21, "orbital_moments_μB": {"spins along a": {"Pd1": 0.052, "Pd2": 0.04, "Pd3": 0.039, "Pd4": 0.038, "Pd5": 0.044, "Pd6": 0.007, "Pd7": 0.032, "Pt": 0.098}, "spins along c": {"Pd1": 0.042, "Pd2": 0.05, "Pd3": 0.037, "Pd4": 0.025, "Pd5": 0.05, "Pd6": 0.029, "Pd7": 0.023, "Pt": 0.104}}}, "ground_state": {"method": "r²SCAN", "program": "dft", "energy_above_hull_meV_per_atom": 24, "magnetic_order": "ferromagnetic"}, "notes_on_the_results": {"notes": ["Spin–orbit coupling is added to the collinear state by second variation. In r²SCAN the spin moments within atomic spheres are Pd1 0.39, Pd2 0.32, Pd3 0.29, Pd4 0.28, Pd5 0.40, Pd6 0.23, Pd7 0.28, Pt 0.30 μB. The magnetic atoms are taken to be those of Pd1, Pd2, Pd3, Pd4, Pd5, Pd6, Pd7 and Pt.", "The easiest direction is a. Spins along c cost 0.0167 meV per magnetic atom more, and along b, the hardest, 0.2985. The barrier between the first two is K = 0.168 MJ/m³, to within about 0.079 from the k-points and how they are summed.", "In meV per magnetic atom, the energy along c less that along a is made of +0.0285 from spin–orbit coupling in second variation with smearing, −0.0117 from removing the smearing and −0.0001 from the dipolar fields between the atoms (without a sample's shape). Half the change in each element's spin–orbit energy is Pd −0.0605, Pt +0.0733, Al +0.0000. That splits what two elements cause together equally between them, and would add up to the first part if second order were exact. Here the shares add up to +0.0128, which is far from it, so they are at best a rough guide to which element causes the anisotropy.", "Orbital moments are means over a site's atoms, projected on orthogonalised (Löwdin) atomic orbitals, in second variation, and positive where parallel to the atom's spin.", "The elements' parts nearly cancel, so second variation may be far off a self-consistent result.", "The dipolar part is summed over the spin density of the run without spin–orbit coupling. It leaves out each atom's field on itself, taking an atom to be all the points that lie nearest to it.", "In its projected form, r²SCAN sees the spin density only along the direction that is being tested, so a tilt of the spins away from that direction has no exchange field. Symmetry lets the spins cant when they lie along some of these directions. The projected form leaves out the energy of that canting, which can exceed the whole anisotropy, and reverse its sign.", "The finest k-mesh has 5,292 points. The directions' energies are summed on it by tetrahedra, which have no smearing but converge more slowly with the k-mesh. The density, the spin and orbital moments and the elements' shares have a Gaussian smearing of 0.1 eV. The PAW data and the cutoff, of 627 eV, are the defaults of the DFT code.", "The remaining notes are on the crystal's structure and ground state.", "DFT often gives a metal weak moments that the real one lacks, so this one's may not be real."]}, "run_times": {"this_property": ["r²SCAN single point (16 atoms, 196 k-points, spin-polarised): 70 s on 8 vCPUs (Intel Xeon).", "NumPy and SciPy, dipolar sum over the spin density: 8 s on 8 vCPUs (Intel Xeon).", "r²SCAN single point with force-theorem magnetic anisotropy, continued from the converged state, 2 runs (16 atoms, 196 k-points, spin-polarised): 14 min (1,568-point k-mesh for the non-self-consistent bands) and 30 min (5,292-point k-mesh for the non-self-consistent bands) on 8 vCPUs (Intel Xeon).", "Together these used 6.0 vCPU-hours."]}}